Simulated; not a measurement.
{"formula": "MgCd7Te8", "space_group": "F-43m", "property": "surface energy and band edges", "of": {"face": "(2 1 0)", "terminations": ["half a plane of Te, with 4 Cd at 0.73 Å beneath it as cut", "half a plane of Te, with MgCd3 at 0.74 Å beneath it as cut"]}, "method": {"name": "r²SCAN+rVV10 on a slab", "program": "dft", "known_error": "In our r²SCAN tests on ten faces, ionisation energies were 0.8 eV too low on average and up to 1.7 (MgO and ZnO), and seven faces' affinities 0.4 eV off on average and up to 1.2; the surface energy is untested."}, "notes": ["The band edges are the crystal's own, and leave out the face's states in the gap, which either side may hold.", "The cut leaves half of one plane on each side, and a face that ends in a whole plane can have very different values.", "The cut breaks 7.4 Cd–Te (2.82 Å) and 1.1 Mg–Te (2.79 Å) bonds per nm², for the two new faces together.", "The slab's two sides differ, so its energy and stress are their means, and any pair of numbers is in the order of the terminations.", "The slab is bare and stoichiometric. A learned potential (PET-OMat) chose its cut and starting positions, from which r²SCAN+rVV10 relaxed it, with its middle held. A reconstruction may have been missed.", "The remaining notes are on the crystal's structure and ground state.", "The gap in r²SCAN+rVV10 is typically 20 to 30% too narrow, by our tests.", "With spin–orbit coupling a gap in r²SCAN+rVV10 is usually too narrow, so it needn't be nearer the real one than the gap without."], "caution": "Some of these results are doubtful; see the notes after them.", "structure": {"cell": {"a": 13.013}, "sites": [["Mg", "4a", 0, 0, 0], ["Cd", "4b", 0.5, 0.5, 0.5], ["Cd", "24g", 0.0007, 0.25, 0.25], ["Te", "16e", 0.1236, 0.1236, 0.1236], ["Te", "16e", 0.625, 0.625, 0.625]], "relaxed_in": "r²SCAN+rVV10", "starting_structure": "an ordered model of a disordered alloy, made by putting other elements into a structure from the Materials Project or the Crystallography Open Database and relaxing it with the learned potential PET-OMat", "slab": {"atoms": 96, "thickness_A": 17.5, "surface_cell": {"a": 13.01, "b": 15.94, "gamma": 114.1}}}, "values": {"mean_surface_energy_J_per_m2": 0.58, "ionisation_energy_eV": [5.96, 6.07], "electron_affinity_eV": [4.58, 4.7], "filled_surface_states_above_valence_top_eV": 0.87, "mean_tensile_surface_stress_averaged_over_directions_N_per_m": 0.2, "outer_atoms_move_out_from_slab_middle_A": [{"Te": 0.18}, {"Te": 0.28}]}, "ground_state": {"method": "r²SCAN+rVV10", "program": "dft", "energy_above_hull_meV_per_atom": 1, "magnetic_order": "none"}, "notes_on_the_results": {"notes": ["Relaxing moves Cd atoms by up to 1.4 Å, so the values are of a face that has rearranged, and may no longer end as it was cut.", "A calculation of the band edges in HSE06 failed.", "The values leave out spin–orbit coupling, which takes the crystal's gap from 1.37 to 1.11 eV, and can move both band edges.", "Another cut of this face gives 0.58 J/m², as the mean of its two sides.", "Another cut of this face, which the learned potential puts about as low or lower, wasn't calculated to the end or failed a check.", "The remaining notes are on the crystal's structure and ground state.", "The ground state's band edges weren't searched for again with spin–orbit coupling, so its gap with that may be too wide."]}, "run_times": {"this_property": ["The learned potential PET-OMat, first guess at the structure, which DFT may not use (16 atoms): 8 s on 4 vCPUs (Intel Xeon).", "The learned potential PET-OMat, screening and relaxations of candidate slabs, 4 runs (at most 128 atoms): from 54 s (1 face) to 3.6 min (7 faces) on 16 vCPUs, summing to 7.0 min.", "r²SCAN+rVV10 single point, 26 runs: from 15 s (32 atoms, 9 k-points, cell with vacuum) to 11 min (96 atoms, 20 k-points, cell with vacuum) on 16 vCPUs, summing to 67 min.", "r²SCAN+rVV10 single point, 4 runs: from 26 s (16 atoms, 36 k-points) to 63 s (16 atoms, 72 k-points) on 4 vCPUs (AMD EPYC), summing to 2.6 min.", "r²SCAN+rVV10 relaxation in a fixed cell, 10 runs (4 k-points, cell with vacuum): from 45 s (48 atoms, 4 steps) to 6.0 min (96 atoms, 7 steps) on 16 vCPUs, summing to 25 min.", "r²SCAN+rVV10 single point with band energies, 5 runs (cell with vacuum): from 48 s (48 atoms, 9 k-points, bands at 8 k-points) to 11 min (96 atoms, 6 k-points, bands at 14 k-points) on 16 vCPUs, summing to 30 min.", "r²SCAN+rVV10 single point with band energies, 2 runs (16 atoms, bands at 1 k-point): 10 s (16 k-points) and 14 s (3×3×3 k-mesh) on 4 vCPUs (AMD EPYC).", "HSE06 single point (16 atoms, 3×3×3 k-mesh): 21 s on 16 vCPUs (AMD EPYC).", "HSE06 single point, 3 runs (cell with vacuum): from 15 min (32 atoms, 4 k-points) to 43 min (48 atoms, 2 k-points) on 16 vCPUs (AMD EPYC), summing to 85 min.", "HSE06 single point (64 atoms, 4 k-points, cell with vacuum): 4.8 h on 32 vCPUs (Intel Xeon).", "HSE06 single point, out of memory (64 atoms, 4 k-points, cell with vacuum): 19 s on 16 vCPUs (AMD EPYC).", "Together these used 213 vCPU-hours.", "These runs were for 8 cuts of its faces together."]}}